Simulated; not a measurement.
{"formula": "Bi3CoO7", "space_group": "Ama2", "property": "large polarons", "method": {"name": "r²SCAN+U (U = 2.3 eV on Co), by Fröhlich's model and Feynman's solution of it, from the band masses, the Born charges and the vibrations at Γ", "program": "dft", "known_error": "In our tests on six simple semiconductors and halides, the electrons' coupling lay within 20% of the value that follows from measurements in five (listed by Devreese, arXiv:cond-mat/0004497) and was half of it in CuCl (whose measured phonon we took from memory), and holes, edges of d or f bands and compounds of Pb, Bi or Po weren't tested."}, "notes": ["Spin–orbit coupling is left out. Where an edge is made of the levels of Bi, other than s levels, it can change that carrier's mass severalfold, and the other values change with the mass.", "Masses are in electron masses, at the polar phonons' energy from each band edge, and α is the Fröhlich coupling. The model leaves out short-range forces, which can trap a carrier whatever its α.", "Here k is in the reciprocal vectors of the cell that is given.", "The remaining notes are on the crystal's structure and ground state.", "In a compound of low-spin Fe, Co or Ni without moments, the gap in r²SCAN+U can be too wide as well as too narrow."], "caution": "Some of these results are doubtful; see the notes after them.", "structure": {"cell": {"a": 7.413, "b": 10.132, "c": 7.723}, "sites": [["Bi", "4a", 0, 0, 0], ["Bi", "4b", 0.25, 0.2004, 0.3363], ["Bi", "4b", 0.25, 0.2466, 0.7947], ["Co", "4a", 0, 0, 0.5805], ["O", "4b", 0.25, 0.067, 0.5838], ["O", "4b", 0.25, 0.1338, 0.0168], ["O", "4b", 0.25, 0.3429, 0.555], ["O", "8c", 0.028, 0.3734, 0.2616], ["O", "8c", 0.0433, 0.3724, 0.8919]], "relaxed_in": "r²SCAN+U (U = 2.3 eV on Co)", "starting_structure": "a calculated one from the Alexandria database"}, "values": {"electron_frohlich_coupling": null, "electron_polaron_binding_meV": null, "electron_polaron_mass_m_e": null, "hole_frohlich_coupling": null, "hole_polaron_binding_meV": null, "hole_polaron_mass_m_e": null, "mean_longitudinal_polar_phonon_meV": 45}, "ground_state": {"method": "r²SCAN+U", "program": "dft", "energy_above_hull_meV_per_atom": 86, "magnetic_order": "none"}, "notes_on_the_results": {"notes": ["ε∞ is 8.48 and ε₀ is 25.5, and 1/ε∞ − 1/ε₀, as a mean over directions, is 0.0774. The longitudinal polar modes that screen most lie between 20 and 70 meV. One mean stands for them only roughly.", "Electrons, at the zone-boundary point k = (0.5, 0.5, 0.5): the conductivity mass is 1.2, and α uses ⟨√m⟩² = 1.4. Summed over the polar modes, α is 1.63, and with a mean phonon of 45 meV the length √(ħ/2mω) is 7.9 Å. The polaron is bound by 74.4 meV, and its mass is 1.7. With the band's anisotropy, the coupling is taken to add to the polaron's mass as α = 1.86 would in a round band. By direction and band, the masses run from about 0.71 to 3.3 or more, so one mass stands for them only roughly. None of these numbers for the electrons counts as a value, since in r²SCAN+U another valley at a point near k = (0.5, 0.5, 0.5), or a flat stretch of the band, lies within 0.05 eV of their edge, and the model leaves that out.", "Holes, at the zone-boundary point k = (0.5, 0.5, 0.5): the conductivity mass is 1.5, and α uses ⟨√m⟩² = 2.0. Summed over the polar modes, α is 1.96, and with a mean phonon of 45 meV the length √(ħ/2mω) is 6.5 Å. The polaron is bound by 90.4 meV, and its mass is 2.3. With the band's anisotropy, the coupling is taken to add to the polaron's mass as α = 2.31 would in a round band. By direction and band, the masses run from about 1.0 to 11 or more, so one mass stands for them only roughly. None of these numbers for the holes counts as a value, since in r²SCAN+U another valley at the zone-boundary point k = (0.5, 0.5, 0.5), or a flat stretch of the band, lies within 0.05 eV of their edge, and the model leaves that out.", "With so narrow a calculated gap, ε∞ and a light band's mass can be far off, and the polarons' values with them.", "The remaining notes are on the crystal's structure and ground state.", "The crystal's relaxation moved far from the starting structure.", "The crystal's relaxation began in space group C222_1 with 22 atoms in the primitive cell, and didn't keep that symmetry."]}, "run_times": {"this_property": ["r²SCAN+U DFPT Γ-point phonons, permittivity and Born charges with their ground state (22 atoms, 144 k-points, further k-points of its own for the field's response): 11 min on 16 vCPUs (Intel Xeon).", "r²SCAN+U single point with band energies, 8 runs (22 atoms, 144 k-points): from 23 s (bands at 15 k-points) to 2.4 min (bands at 189 k-points) on 16 vCPUs (Intel Xeon), summing to 7.8 min.", "Together these used 4.9 vCPU-hours."]}}